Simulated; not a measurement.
{"material": "Ni₃B on c-BN(001)", "family": "contacts to nitride semiconductors", "design": {"semiconductor": "c-BN", "face": "(001)", "contact": "Ni3B"}, "name": "Ni₃B on c-BN(001)", "semiconductor": "c-BN", "semiconductor_face": "(001)", "contact": "Ni3B", "contact_structure": "relaxed from COD 8102955", "contact_space_group": "Pnma", "spin": "none, so any magnetic order is left out", "terminating_element": null, "segregated_element": null, "method": "Periodic cells of alternating semiconductor and contact, each with two interfaces and its own orientation of the contact, which takes the strain. The learned potential PET-MAD chose each cell's endings and arrangement. Our DFT code then relaxed all but the semiconductor's middle in r²SCAN (PAW, 480 eV). A barrier joins r²SCAN's Fermi level to the bulk's HSE06 band edges through the electrostatic potential in that middle, with spin–orbit coupling in the valence edge. It and the interface energy are means of the cell's two interfaces. The interface energy is against the bulk semiconductor and the strained contact, whose strain energy is the learned potential's, at the chemical potentials given, and against the pure element for any added atoms. A relaxation has settled once its forces are under 0.12 eV/Å and the next step promises under 0.03 eV, or once they are under 0.35 eV/Å and two steps have gained under 0.03 eV.", "check_against_measurements": {"summary": "This method failed its comparison with measurements on such contacts. Against published electron barriers of 13 contacts on GaN and AlN, it was 1.16 eV off (root mean square), though studies of n-type and p-type layers differ by more than that among themselves. Within one study, the difference between two contacts was 1.00 eV off, which is worse than the 0.42 eV of predicting none. AlGaN₂, BN, most compounds and interface energies are unchecked. That comparison came before the search was made to favour stoichiometric faces, and a rerun of most of its cases was still worse than predicting none. The calculated gaps of GaN and AlN are 3.15 and 5.61 eV, against a measured 3.43 (Liu et al., MRS Proceedings) and 6.02 (Physical Review B 82, 075208, 2010). So these values are this method's, and aren't known to be a real contact's.", "properties": {}}, "notes": ["with one cell, the barrier is that of the arrangement found, and another search could give a different one", "every interface is clean and at 0 K; the search lets the outer 3 to 4 Å of each crystal mix, which for a reactive metal can take up most or all of the contact, as that may be only 11 Å thick", "the search is short and can miss the lowest arrangement, and the barriers have no image lowering or band bending", "the k-mesh is shifted to leave out the zone's centre, so states at a band's very edge aren't sampled; a negative barrier means that the Fermi level lies in the band, and its size is rough", "VASP supplied the band edges' small steps from the k-mesh to the true extrema, and the spin–orbit shift"], "electron_barrier_eV": 2.78, "hole_barrier_eV": 3.0, "hse06_band_gap_eV": 5.78, "interface_energy_J_per_m2": 3.77, "values_are": "means over the cells", "cells_without_a_result": 0, "barrier_standard_error_eV": 0.27, "barrier_standard_error_is": "from the 0.27 eV by which such a contact's cells usually scatter", "chemical_potentials_against_the_elements_eV": {"B": -0.48, "N": -2.16, "Ni": -0.16}, "cells": [{"contact_face": "(011)", "contact_strains_percent": [-0.6, -2.6], "area_angstrom2": 39.2, "formula": "B77N54Ni48", "electron_barrier_eV": 2.78, "hole_barrier_eV": 3.0, "interface_energy_J_per_m2": 3.77, "k_mesh": [6, 4, 1], "largest_force_eV_per_angstrom": 0.196, "relaxation_settled": true, "thickest_mixed_layer_angstrom": 0.0, "contact_atoms": 64, "contact_atoms_over_3.6_angstrom_from_the_semiconductors": 40, "structure_from_the_learned_potential": {"lattice_angstrom": [[5.11, 0.0, 0.0], [0.0, 7.665, 0.0], [0.098, 0.092, 32.754]], "species": ["Ni", "Ni", "Ni", "Ni", "B", "B", "Ni", "Ni", "Ni", "Ni", "Ni", "Ni", "Ni", "Ni", "B", "B", "B", "B", "B", "B", "B", "B", "N", "N", "N", "N", "N", "N", "B", "B", "B", "B", "B", "B", "N", "N", "N", "N", "N", "N", "B", "B", "B", "B", "B", "B", "N", "N", "N", "N", "N", "N", "B", "B", "B", "B", "B", "B", "N", "N", "N", "N", "N", "N", "B", "B", "B", "B", "B", "B", "N", "N", "N", "N", "N", "N", "B", "B", "B", "B", "B", "B", "N", "N", "N", "N", "N", "N", "B", "B", "B", "B", "B", "B", "N", "N", "N", "N", "N", "N", "B", "B", "B", "B", "B", "B", "N", "N", "N", "N", "N", "N", "B", "B", "B", "B", "B", "B", "N", "N", "N", "N", "N", "N", "B", "B", "B", "B", "B", "B", "B", "Ni", "Ni", "B", "Ni", "Ni", "Ni", "B", "Ni", "Ni", "Ni", "B", "B", "Ni", "Ni", "Ni", "Ni", "Ni", "Ni", "Ni", "Ni", "B", "B", "Ni", "Ni", "Ni", "Ni", "B", "B", "Ni", "Ni", "Ni", "Ni", "Ni", "Ni", "Ni", "Ni", "B", "B", "Ni", "Ni", "Ni", "Ni", "B", "B", "Ni", "Ni", "Ni", "Ni"], "cartesian_positions_angstrom": [[1.912, 3.931, -11.369], [4.111, 0.096, -11.288], [0.214, 2.218, -10.932], [0.769, 6.114, -10.9], [3.742, 3.357, -10.603], [2.302, 7.294, -10.456], [3.45, 5.581, -10.386], [2.485, 1.708, -10.255], [0.149, 4.272, -9.355], [0.875, 0.4, -9.065], [2.583, 3.746, -9.017], [3.68, 7.468, -8.831], [4.287, 2.115, -8.802], [1.736, 5.948, -8.674], [1.153, 2.439, -8.597], [3.788, 5.352, -8.454], [5.015, 0.002, -7.265], [2.386, 2.571, -7.242], [5.0, 5.118, -7.228], [2.602, 7.637, -7.224], [0.154, 2.54, -7.153], [2.692, 5.109, -7.124], [2.534, 1.27, -6.373], [0.008, 6.398, -6.338], [0.013, 3.837, -6.337], [5.102, 1.263, -6.315], [2.555, 3.824, -6.313], [2.549, 6.395, -6.279], [3.827, 1.278, -5.416], [1.27, 1.26, -5.408], [3.84, 3.818, -5.403], [1.279, 3.844, -5.393], [1.268, 6.394, -5.397], [3.845, 6.394, -5.384], [3.83, 2.551, -4.515], [1.273, 2.55, -4.519], [3.838, 5.104, -4.509], [3.836, 0.004, -4.51], [1.276, 7.667, -4.505], [1.272, 5.113, -4.509], [2.558, 0.002, -3.609], [2.552, 2.554, -3.615], [2.552, 5.111, -3.61], [5.111, 0.007, -3.602], [5.109, 2.55, -3.611], [5.113, 5.108, -3.604], [2.555, 1.278, -2.71], [2.555, 3.832, -2.71], [2.555, 6.387, -2.71], [5.11, 1.278, -2.71], [5.11, 3.832, -2.71], [5.11, 6.387, -2.71], [3.832, 6.387, -1.807], [3.832, 1.278, -1.807], [3.832, 3.832, -1.807], [1.278, 6.387, -1.807], [1.278, 1.278, -1.807], [1.278, 3.832, -1.807], [3.832, 7.665, -0.903], [3.832, 2.555, -0.903], [3.832, 5.11, -0.903], [1.278, 7.665, -0.903], [1.278, 2.555, -0.903], [1.278, 5.11, -0.903], [0.0, 5.11, 0.0], [0.0, 0.0, 0.0], [0.0, 2.555, 0.0], [2.555, 5.11, 0.0], [2.555, 0.0, 0.0], [2.555, 2.555, 0.0], [0.0, 6.387, 0.903], [0.0, 1.278, 0.903], [0.0, 3.832, 0.903], [2.555, 6.387, 0.903], [2.555, 1.278, 0.903], [2.555, 3.832, 0.903], [1.278, 3.832, 1.807], [1.278, 6.387, 1.807], [1.278, 1.278, 1.807], [3.832, 3.832, 1.807], [3.832, 6.387, 1.807], [3.832, 1.278, 1.807], [1.278, 5.11, 2.71], [1.278, 7.665, 2.71], [1.278, 2.555, 2.71], [3.832, 5.11, 2.71], [3.832, 7.665, 2.71], [3.832, 2.555, 2.71], [2.557, 2.563, 3.604], [2.555, 5.112, 3.603], [2.555, 0.006, 3.604], [0.0, 2.555, 3.606], [0.002, 5.103, 3.608], [0.002, -0.002, 3.606], [2.548, 6.39, 4.499], [2.551, 1.289, 4.506], [0.001, 1.28, 4.511], [5.112, 6.384, 4.503], [2.55, 3.832, 4.506], [5.109, 3.823, 4.51], [3.828, 6.386, 5.387], [3.828, 1.291, 5.403], [1.279, 6.387, 5.396], [3.828, 3.826, 5.404], [1.276, 3.824, 5.408], [1.281, 1.287, 5.411], [3.826, 5.102, 6.294], [3.826, 0.012, 6.286], [1.269, 5.1, 6.3], [1.286, 0.008, 6.299], [3.825, 2.559, 6.338], [1.277, 2.555, 6.343], [5.1, 7.66, 7.155], [5.095, 5.108, 7.18], [2.55, 5.11, 7.178], [2.572, 7.664, 7.188], [5.103, 2.555, 7.237], [2.556, 2.557, 7.25], [5.097, 6.38, 8.039], [2.562, 6.381, 8.079], [0.002, 1.261, 8.111], [2.533, 3.863, 8.139], [5.079, 3.852, 8.181], [2.587, 1.272, 8.194], [1.263, 6.5, 8.882], [3.838, 6.372, 8.94], [1.278, 1.063, 8.962], [1.245, 3.996, 9.007], [3.886, 1.071, 9.05], [3.781, 3.91, 9.059], [1.162, 7.594, 10.227], [4.179, 7.364, 10.533], [0.998, 5.538, 10.622], [3.773, 3.06, 10.685], [0.177, 1.736, 10.706], [1.821, 3.382, 10.736], [3.586, 5.11, 10.727], [2.43, 6.755, 11.279], [2.664, 1.266, 11.334], [5.076, 3.718, 12.124], [0.863, 7.488, 12.234], [4.957, 5.727, 12.424], [1.229, 2.113, 12.495], [2.857, 3.236, 12.852], [3.507, 6.983, 12.864], [1.697, 5.359, 13.1], [4.541, 1.526, 13.204], [2.002, 1.009, 14.046], [4.269, 4.845, 14.097], [0.224, 6.989, 14.476], [0.937, 3.175, 14.384], [2.446, 4.419, 14.74], [3.802, 0.567, 14.804], [3.469, 2.702, 15.13], [2.751, 6.532, 15.117], [0.919, 5.146, 15.844], [0.242, 1.343, 15.826], [1.241, 7.291, 16.206], [5.004, 3.451, 16.164], [3.471, 4.701, 16.512], [2.764, 0.868, 16.521], [4.532, 6.878, 16.889], [1.706, 3.037, 16.892], [1.977, 6.286, 17.771], [4.27, 2.463, 17.76], [0.194, 4.641, 18.116], [0.935, 0.802, 18.133], [2.46, 2.058, 18.478], [3.794, 5.892, 18.473], [3.462, 0.357, 18.817], [2.806, 4.167, 18.814], [0.932, 2.803, 19.521], [0.196, 6.646, 19.549], [1.247, 4.951, 19.799], [5.011, 1.11, 19.867], [3.497, 2.34, 20.256], [2.738, 6.192, 20.191], [4.581, 4.503, 20.575], [1.692, 0.654, 20.597]]}, "structure_relaxed_in_r2scan": {"lattice_angstrom": [[5.11, 0.0, 0.0], [0.0, 7.665, 0.0], [0.127, 0.108, 32.757]], "species": ["Ni", "Ni", "Ni", "Ni", "B", "B", "Ni", "Ni", "Ni", "Ni", "Ni", "Ni", "Ni", "Ni", "B", "B", "B", "B", "B", "B", "B", "B", "N", "N", "N", "N", "N", "N", "B", "B", "B", "B", "B", "B", "N", "N", "N", "N", "N", "N", "B", "B", "B", "B", "B", "B", "N", "N", "N", "N", "N", "N", "B", "B", "B", "B", "B", "B", "N", "N", "N", "N", "N", "N", "B", "B", "B", "B", "B", "B", "N", "N", "N", "N", "N", "N", "B", "B", "B", "B", "B", "B", "N", "N", "N", "N", "N", "N", "B", "B", "B", "B", "B", "B", "N", "N", "N", "N", "N", "N", "B", "B", "B", "B", "B", "B", "N", "N", "N", "N", "N", "N", "B", "B", "B", "B", "B", "B", "N", "N", "N", "N", "N", "N", "B", "B", "B", "B", "B", "B", "B", "Ni", "Ni", "B", "Ni", "Ni", "Ni", "B", "Ni", "Ni", "Ni", "B", "B", "Ni", "Ni", "Ni", "Ni", "Ni", "Ni", "Ni", "Ni", "B", "B", "Ni", "Ni", "Ni", "Ni", "B", "B", "Ni", "Ni", "Ni", "Ni", "Ni", "Ni", "Ni", "Ni", "B", "B", "Ni", "Ni", "Ni", "Ni", "B", "B", "Ni", "Ni", "Ni", "Ni"], "cartesian_positions_angstrom": [[1.875, 3.906, -11.384], [4.089, 0.086, -11.273], [0.158, 2.192, -10.932], [0.762, 6.077, -10.928], [3.704, 3.354, -10.633], [2.269, 7.28, -10.45], [3.436, 5.577, -10.406], [2.468, 1.712, -10.244], [0.121, 4.255, -9.38], [0.8, 0.393, -9.13], [2.56, 3.758, -9.041], [3.621, 7.453, -8.824], [4.241, 2.138, -8.77], [1.7, 5.941, -8.67], [1.131, 2.43, -8.627], [3.78, 5.357, -8.47], [5.005, 0.01, -7.274], [2.378, 2.573, -7.253], [4.98, 5.12, -7.226], [2.644, 7.633, -7.19], [0.175, 2.54, -7.162], [2.711, 5.117, -7.131], [2.535, 1.27, -6.369], [0.009, 6.4, -6.344], [0.011, 3.839, -6.344], [5.111, 1.263, -6.318], [2.552, 3.829, -6.319], [2.559, 6.393, -6.271], [3.832, 1.284, -5.437], [1.272, 1.258, -5.42], [3.839, 3.815, -5.427], [1.277, 3.854, -5.417], [1.271, 6.392, -5.415], [3.85, 6.398, -5.394], [3.831, 2.552, -4.523], [1.279, 2.556, -4.526], [3.838, 5.105, -4.516], [3.836, 0.009, -4.511], [1.278, 7.663, -4.511], [1.276, 5.115, -4.511], [2.554, 0.0, -3.61], [2.553, 2.554, -3.616], [2.556, 5.11, -3.611], [5.113, 0.005, -3.608], [5.113, 2.552, -3.618], [5.112, 5.108, -3.61], [2.555, 1.278, -2.71], [2.555, 3.832, -2.71], [2.555, 6.387, -2.71], [5.11, 1.278, -2.71], [5.11, 3.832, -2.71], [5.11, 6.387, -2.71], [3.832, 6.387, -1.807], [3.832, 1.278, -1.807], [3.832, 3.832, -1.807], [1.278, 6.387, -1.807], [1.278, 1.278, -1.807], [1.278, 3.832, -1.807], [3.832, 7.665, -0.903], [3.832, 2.555, -0.903], [3.832, 5.11, -0.903], [1.278, 7.665, -0.903], [1.278, 2.555, -0.903], [1.278, 5.11, -0.903], [0.0, 5.11, 0.0], [0.0, 0.0, 0.0], [0.0, 2.555, 0.0], [2.555, 5.11, 0.0], [2.555, 0.0, 0.0], [2.555, 2.555, 0.0], [0.0, 6.387, 0.903], [0.0, 1.278, 0.903], [0.0, 3.832, 0.903], [2.555, 6.387, 0.903], [2.555, 1.278, 0.903], [2.555, 3.832, 0.903], [1.278, 3.832, 1.807], [1.278, 6.387, 1.807], [1.278, 1.278, 1.807], [3.832, 3.832, 1.807], [3.832, 6.387, 1.807], [3.832, 1.278, 1.807], [1.278, 5.11, 2.71], [1.278, 7.665, 2.71], [1.278, 2.555, 2.71], [3.832, 5.11, 2.71], [3.832, 7.665, 2.71], [3.832, 2.555, 2.71], [2.554, 2.55, 3.611], [2.555, 5.108, 3.612], [2.554, 0.003, 3.609], [0.001, 2.555, 3.611], [0.0, 5.11, 3.613], [0.0, 0.006, 3.611], [2.557, 6.39, 4.507], [2.557, 1.28, 4.518], [0.002, 1.285, 4.517], [5.11, 6.394, 4.508], [2.556, 3.824, 4.51], [5.112, 3.825, 4.514], [3.832, 6.384, 5.402], [3.833, 1.289, 5.416], [1.28, 6.385, 5.403], [3.831, 3.828, 5.413], [1.281, 3.826, 5.414], [1.28, 1.283, 5.419], [3.829, 5.103, 6.302], [3.832, 0.009, 6.296], [1.277, 5.101, 6.302], [1.289, 0.004, 6.311], [3.832, 2.56, 6.344], [1.28, 2.554, 6.341], [5.103, 7.656, 7.177], [5.104, 5.099, 7.194], [2.553, 5.114, 7.197], [2.578, 7.671, 7.213], [5.112, 2.549, 7.255], [2.556, 2.56, 7.265], [5.096, 6.374, 8.049], [2.561, 6.389, 8.094], [0.011, 1.25, 8.126], [2.535, 3.866, 8.137], [5.09, 3.846, 8.173], [2.591, 1.273, 8.203], [1.258, 6.479, 8.905], [3.84, 6.326, 8.967], [1.285, 1.093, 9.013], [1.251, 3.996, 9.017], [3.9, 1.134, 9.09], [3.785, 3.896, 9.071], [1.174, 7.576, 10.258], [4.197, 7.315, 10.556], [0.985, 5.522, 10.631], [3.776, 3.016, 10.675], [0.156, 1.696, 10.751], [1.814, 3.332, 10.699], [3.562, 5.067, 10.774], [2.417, 6.716, 11.316], [2.654, 1.218, 11.321], [5.114, 3.691, 12.133], [0.868, 7.493, 12.268], [4.954, 5.719, 12.424], [1.231, 2.071, 12.527], [2.849, 3.231, 12.82], [3.515, 6.988, 12.877], [1.723, 5.354, 13.073], [4.516, 1.531, 13.21], [1.988, 0.99, 14.082], [4.279, 4.826, 14.092], [0.215, 6.966, 14.489], [0.953, 3.159, 14.4], [2.449, 4.418, 14.738], [3.8, 0.554, 14.814], [3.465, 2.701, 15.127], [2.751, 6.521, 15.119], [0.925, 5.137, 15.853], [0.227, 1.333, 15.845], [1.239, 7.284, 16.203], [5.001, 3.445, 16.158], [3.479, 4.696, 16.507], [2.753, 0.864, 16.523], [4.526, 6.874, 16.887], [1.707, 3.032, 16.886], [1.969, 6.292, 17.774], [4.275, 2.467, 17.766], [0.194, 4.641, 18.122], [0.933, 0.799, 18.149], [2.46, 2.057, 18.472], [3.789, 5.89, 18.471], [3.472, 0.364, 18.811], [2.788, 4.171, 18.804], [0.931, 2.796, 19.52], [0.184, 6.642, 19.55], [1.244, 4.966, 19.812], [5.015, 1.109, 19.883], [3.487, 2.338, 20.246], [2.752, 6.198, 20.186], [4.565, 4.495, 20.548], [1.699, 0.646, 20.608]]}}], "notes_on_the_results": {"known_limit": "This design's search didn't favour stoichiometric faces.", "notes": ["the chemical potentials given are in the middle of the range that the two crystals allow; the search could add or remove atoms at those, as if from a reservoir, and the interface energy includes what that gained; had the two crystals been their only source, with pure elements left over, the same cells would give about 4.5 J/m², or less if those elements reacted in turn"]}, "run_times": ["structure search with the learned potential PET-MAD (179 atoms): 902 s on 16 vCPUs (AMD EPYC).", "r²SCAN relaxation in our DFT code (179 atoms): 307 s on 16 vCPUs (AMD EPYC).", "r²SCAN single point in our DFT code (179 atoms): 1,432 s on 16 vCPUs (Intel Xeon)."]}